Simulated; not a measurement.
{"formula": "RuCuZn", "space_group": "P4/nmm", "property": "relaxed structure and formation energy", "method": {"name": "r²SCAN", "program": "dft", "known_error": "On alloys and other crystals with few anions or none in our tests, it missed measured formation enthalpies by 0.05 eV per atom and volumes by 1.5% on average. Its competing phases and elements may have used any of our builds. Put on one zero, their energies agreed within 0.13 meV per atom in nine of ten, but about one magnetic run in fifty ended in another state."}, "notes": ["A learned potential took the relaxation's first steps, and DFT finished it. No distortion of lower symmetry was looked for, except any that an order of spins or orbitals brings, so the crystal may be unstable against one.", "The hull is built from a list of measured and predicted phases of these elements, in the same method. Most of those were relaxed by a learned potential and then loosely by DFT, which in a few left the potential's cell as it was.", "In our tests the cohesive energies of 22 transition metals missed by 0.4 eV per atom on average, and a compound carries its elements' errors in proportion.", "The states at the Fermi level are averaged over about 0.1 eV.", "The formation energy is relative to hcp Ru, fcc Cu and hcp Zn.", "Our list of phases has no other structure of this formula, so none was compared."], "values": {"formation_energy_eV_per_atom": -0.068, "energy_above_hull_meV_per_atom": 25, "cohesive_energy_eV_per_atom": 3.96, "band_gap_eV": 0.0, "states_at_fermi_level_per_eV_per_atom": 0.5, "unenhanced_sommerfeld_coefficient_mJ_per_K2_per_mol_of_atoms": 1.19, "density_g_per_cm3": 9.91, "volume_Å3_per_atom": 12.84, "magnetic_order": "none", "dimensions_of_bonding": 3, "is_polar": false, "nearest_neighbours_Å": {"Cu–Cu": 2.49, "Cu–Zn": 2.54, "Ru–Ru": 2.56}, "neighbours": {"Ru": "8 Ru (4 at 2.56 and 4 at 2.76 Å) and 4 Zn at 2.68 Å [cuboctahedron]", "Cu": "8 Cu (4 at 2.49 and 4 at 2.76 Å) and 4 Zn at 2.54 Å", "Zn": "4 Cu at 2.54 Å, 4 Ru at 2.68 Å and 4 Zn at 2.76 Å"}, "shortest_distances_of_other_pairs_Å": {"Ru–Cu": 3.46}, "lowest_mixture_of_other_formulas": [{"formula": "RuCuZn2", "space_group": "P4/mmm", "share_of_atoms": 0.533, "formation_energy_eV_per_atom": -0.137, "structure_is_from": "Alexandria"}, {"formula": "Cu3Zn", "space_group": "Pm-3m", "share_of_atoms": 0.267, "formation_energy_eV_per_atom": -0.076, "structure_is_by_analogy": true}, {"formula": "Ru", "share_of_atoms": 0.2}], "energy_above_that_mixture_meV_per_atom": 25}, "structure": {"origin_choice": 2, "cell": {"a": 2.76, "c": 10.115}, "sites": [["Ru", "2c", 0.25, 0.25, 0.0817], ["Cu", "2c", 0.25, 0.25, 0.4237], ["Zn", "2c", 0.25, 0.25, 0.7373]], "relaxed_in": "r²SCAN", "before_relaxation": {"source": "a calculated one from the Alexandria database", "space_group": "P4/nmm", "origin_choice": 2, "cell": {"a": 2.784, "c": 10.366}, "sites": [["Ru", "2c", 0.25, 0.25, 0.081], ["Cu", "2c", 0.25, 0.25, 0.4232], ["Zn", "2c", 0.25, 0.25, 0.74]]}}, "notes_on_the_results": {"notes": ["No lower state came from starting with parallel or opposed spins. The first, coarse run had moments, which died in the relaxation."]}, "run_times": {"relaxation_and_ground_state": ["The learned potential PET-MAD, first guess at the structure, which DFT may not use (6 atoms): 15 s on 4 vCPUs (AMD EPYC).", "r²SCAN single point, 10 runs: from 7 s (6 atoms, 392 k-points, light settings) to 27 s (12 atoms, 196 k-points, spin-polarised, light settings) on 4 vCPUs (AMD EPYC), summing to 2.4 min.", "r²SCAN single point (12 atoms, 200 k-points, spin-polarised, light settings): 8 s on 16 vCPUs (AMD EPYC).", "r²SCAN relaxation, 3 runs (6 atoms): from 9 s (484 k-points, spin-polarised, 8 steps) to 13 s (484 k-points, spin-polarised, 7 steps) on 16 vCPUs (AMD EPYC), summing to 33 s.", "r²SCAN single point with band energies (6 atoms, 588 k-points, bands at 255 k-points): 13 s on 4 vCPUs (AMD EPYC).", "Together these used 22 vCPU-minutes."]}}